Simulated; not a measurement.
{"formula": "TiTe", "space_group": "P6_3/mmc", "property": "magnetic ordering temperature, exchange couplings and magnons", "method": {"name": "r²SCAN linear response, with a classical Monte Carlo", "program": "The DFT code and UppASD 6.0.2"}, "notes": ["The spins are turned slightly, with all the electrons free to relax, and the energy is mapped on E = −Σ J e·e over pairs of unit vectors, so a positive J favours parallel spins.", "The response is on a k-mesh of 500 points, with 92 empty bands and a smearing of 0.1 eV.", "The model leaves out anisotropy, which can hold a collinear order against a small gain.", "The Curie–Weiss temperature is much rougher than an ordering temperature, and can have the wrong sign where couplings compete.", "A coupling's neighbours are the number of such pairs that an atom of its first site has, on average.", "The values leave out spin–orbit coupling.", "The remaining notes are on the crystal's structure and ground state.", "A real form can lie above another if it is made at high pressure or temperature. DFT can also misrank two forms, as r²SCAN puts rutile above anatase, and hcp Co above bcc."], "caution": "Some of these results are doubtful; see the notes after them.", "structure": {"cell": {"a": 3.929, "c": 6.933}, "sites": [["Ti", "2a", 0, 0, 0], ["Te", "2c", "1/3", "2/3", 0.25]], "relaxed_in": "r²SCAN", "starting_structure": "a measured one from the Crystallography Open Database"}, "values": {"neel_temperature_K": null, "mean_field_temperature_K": null, "curie_weiss_temperature_K": -212, "model_keeps_the_order": false, "magnon_bandwidth_meV": null, "mean_spins_with_what_they_induce_μB": {"Ti": 1.56}, "chief_couplings": [{"pair": "Ti–Ti", "distance_Å": 3.47, "neighbours": 2, "spins": "parallel", "J_meV": 15.7}, {"pair": "Ti–Ti", "distance_Å": 3.93, "neighbours": 4, "spins": "opposed", "J_meV": -22.0}, {"pair": "Ti–Ti", "distance_Å": 3.93, "neighbours": 2, "spins": "parallel", "J_meV": -0.5}, {"pair": "Ti–Ti", "distance_Å": 5.24, "neighbours": 4, "spins": "parallel", "J_meV": 4.2}, {"pair": "Ti–Ti", "distance_Å": 5.24, "neighbours": 8, "spins": "opposed", "J_meV": 0.8}, {"pair": "Ti–Ti", "distance_Å": 6.93, "neighbours": 2, "spins": "parallel", "J_meV": -3.8}, {"pair": "Ti–Ti", "distance_Å": 7.64, "neighbours": 12, "spins": "67% opposed", "J_meV": -0.8}, {"pair": "Ti–Ti", "distance_Å": 7.86, "neighbours": 2, "spins": "parallel", "J_meV": -2.9}, {"pair": "Ti–Ti", "distance_Å": 7.86, "neighbours": 4, "spins": "parallel", "J_meV": -0.7}]}, "ground_state": {"method": "r²SCAN", "program": "dft", "energy_above_hull_meV_per_atom": 57, "magnetic_order": "antiferromagnetic", "kind_of_order_is_decided_in_this_method": false}, "notes_on_the_results": {"notes": ["In this calculation it is a metal.", "All of one atom's couplings add up to: Ti +119 meV. In such a sum each counts as positive where it favours this order. The model fades them out between 7 and 14 Å, and each sum is of the faded ones, though the chief couplings are given whole. Pairs that the crystal's symmetry relates have different couplings in this order, which no Heisenberg model would give. The order also strains the cell, so the pairs' lengths differ from those listed by up to 0.04 Å. The couplings are therefore averaged for all but the magnons, and then add up to: Ti +43.4 meV. In the model, parallel spins lie 49 meV per spin above this order, with the structure held.", "Cooled in UppASD, the model ends in a spiral or canted state, 10 meV per spin below this order. That gain is 31.9% of the cooled state's energy. In that state the Ti–Ti pairs at 3.93 Å that are parallel in this order have a mean cosine of −0.50, and the Ti–Ti pairs at 3.93 Å that are opposed in this order have a mean cosine of −0.50.", "In a classical Monte Carlo (UppASD) the cooled state orders at 131 K, against 246 K in mean field. Since that state isn't the collinear order that was calculated, neither of its temperatures is given as a value. Couplings from small turns may not hold so far from the calculated order, so they suggest only that turning some spins would lower it.", "The remaining notes are on the crystal's structure and ground state.", "Its volume ends 13% larger and its cell's c ends 8% longer than in the measured structure from which it began, which is beyond the usual error.", "Another structure of this formula, one built by analogy with a form of ZrTe, in space group Pnma, lies 15 meV per atom below the crystal.", "The magnetic order is undecided, since the states that were compared may fill their orbitals differently. Only some starts reach its moments, and DFT often gives such a metal moments that the real one lacks, so this one's may not be real.", "In its magnetic order, a distortion strains the crystal by up to 0.6%, which is averaged out in the structure that is given."]}, "run_times": {"this_property": ["r²SCAN single point (8 atoms, 90 k-points, spin-polarised, light settings): 16 s on 4 vCPUs (AMD EPYC).", "r²SCAN single point with exchange couplings (8 atoms, 500 k-points, spin-polarised): 14 min on 16 vCPUs (AMD EPYC).", "UppASD, classical Heisenberg Monte Carlo temperature scan with the model's ground state and spin waves (4 spins and 460 couplings per cell, supercells of some thousands of spins): 49 s on 16 vCPUs (AMD EPYC).", "Together these used 3.9 vCPU-hours."]}}